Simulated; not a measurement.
{"material": "amorphous Si₈₂B₁₈ oxynitride with 25% N", "nominal_atomic_percent": {"B": 6.67, "N": 15.73, "O": 47.2, "Si": 30.4}, "how_its_cells_were_made": "The learned potential PET-MAD-S 1.6 cooled 6 melts of about 98 atoms (starting temperature 4000 to 4400 K) at 110 to 120 K/ps, with its pressure corrected to DFT's, to 45% of their starting temperature, and then to 300 K in a few ps. VASP, in r²SCAN+rVV10 without spin, then relaxed each glass's atoms and volume at 0 K. Springs kept the hot anions from pairing. So fast a quench leaves more disorder than a real glass has, and the composition may really crystallise or unmix.", "caution": "Some of these results are doubtful; see the notes after them.", "cell": "Number 5 of 6. One cell's values scatter about the glass's.", "atoms_in_the_cell": {"B": 7, "N": 15, "O": 46, "Si": 29}, "structure": {"method": "A learned potential's quench, last relaxed in r²SCAN+rVV10 by our DFT code.", "cubic_cell_side_angstrom": 11.044, "positions_angstrom": {"B": [[8.23, 3.5, 9.67], [6.33, 5.43, 9.61], [7.7, 10.03, 3.95], [10.75, 7.45, 6.09], [7.49, 8.41, 1.89], [8.42, 3.63, 2.36], [0.65, 3.03, 7.33]], "N": [[5.24, 1.95, 3.44], [4.86, 5.43, 9.64], [8.14, 2.21, 2.39], [7.15, 7.0, 1.64], [11.04, 8.59, 3.0], [6.96, 4.17, 9.43], [11.01, 10.78, 4.89], [8.14, 4.85, 5.75], [8.09, 8.83, 3.2], [7.5, 4.62, 2.97], [10.59, 10.29, 7.28], [5.38, 1.6, 9.24], [9.79, 8.23, 5.45], [7.47, 8.99, 0.52], [6.71, 11.0, 3.47]], "O": [[1.47, 3.82, 6.58], [5.0, 0.16, 7.08], [2.28, 0.27, 6.39], [9.33, 7.17, 11.03], [5.63, 4.17, 4.89], [7.51, 2.28, 4.97], [0.68, 4.02, 0.06], [9.08, 9.82, 9.57], [2.61, 8.62, 2.23], [6.34, 3.04, 7.09], [8.13, 2.26, 9.04], [4.54, 9.73, 9.14], [2.11, 9.78, 8.71], [9.88, 11.01, 2.45], [0.24, 1.82, 6.87], [9.22, 3.92, 10.46], [0.57, 6.81, 6.65], [3.88, 3.18, 10.82], [5.8, 4.66, 0.96], [2.34, 5.07, 9.33], [0.29, 3.46, 8.58], [9.45, 6.38, 3.64], [3.32, 2.88, 8.14], [7.03, 6.6, 9.85], [3.61, 9.09, 6.69], [6.85, 10.56, 9.26], [10.98, 5.96, 9.54], [4.15, 10.68, 4.63], [3.33, 5.43, 0.98], [1.53, 10.94, 2.66], [0.79, 7.26, 0.73], [2.29, 10.16, 0.27], [3.44, 4.11, 3.32], [10.34, 1.9, 0.8], [4.93, 6.15, 2.92], [9.63, 4.12, 1.9], [3.71, 5.18, 7.08], [3.61, 2.82, 5.55], [0.09, 8.48, 9.48], [0.3, 0.06, 9.76], [3.32, 7.38, 8.61], [8.34, 10.35, 5.15], [2.74, 1.1, 9.8], [4.17, 10.78, 2.08], [8.17, 0.48, 0.4], [2.01, 6.36, 2.97]], "Si": [[6.97, 1.68, 3.58], [8.39, 5.32, 4.24], [7.73, 7.33, 0.05], [6.57, 2.69, 8.64], [10.84, 7.25, 10.47], [3.58, 5.8, 8.6], [4.47, 3.26, 4.25], [2.7, 10.17, 1.82], [0.13, 10.37, 3.24], [6.31, 5.62, 2.17], [10.55, 9.91, 8.96], [1.88, 10.83, 9.93], [0.65, 0.33, 6.37], [5.0, 0.24, 3.39], [4.42, 4.67, 0.07], [3.07, 3.71, 6.78], [3.4, 8.92, 8.28], [6.95, 3.64, 5.72], [5.44, 11.01, 8.67], [3.76, 10.63, 6.18], [7.86, 10.26, 10.5], [10.29, 3.48, 0.54], [9.57, 7.99, 3.73], [3.82, 2.24, 9.52], [0.82, 4.63, 9.59], [3.4, 5.57, 2.6], [9.14, 1.08, 1.53], [9.79, 9.92, 5.8], [1.3, 7.65, 2.23]]}}, "density": {"method": "The volume that VASP's r²SCAN+rVV10 gave after the learned potential's quench.", "known_error": "It was 4% from the measured density (root mean square) in 45 oxide glasses and dense films.", "g_per_cm3": 2.26}, "thermal_conductivity": {"method": "Calculated by the harmonic theory of Allen and Feldman, in r²SCAN+rVV10 without spin, by our plane-wave PAW DFT code. That relaxed the cell's atoms again at its volume, to 0.003 eV/Å, and found its force constants by perturbation theory, at 500 eV and Γ. They were interpolated to 4×4×4 wavevectors, with the long-ranged forces of the Born charges. A mode's diffusivity sums its couplings to the others by the heat flux, and we gave that sum's delta function a Gaussian's standard deviation of 1.7 meV, which is four spacings of the lower half of the modes. The modes have Bose–Einstein statistics, and the structure is frozen at every temperature. Anharmonicity, the long free paths of sound waves, any electrons' heat and a film's interfaces are left out.", "known_error": "It usually reads low, and it failed its check on films. For about 55 bulk oxide glasses at room temperature, it gave a median 0.8 of the measured value, and 0.65 to 1.1 for eight in ten. About a quarter of those were measured as diffusivities, which we multiplied by our own heat capacities. For 19 oxide and nitride films the median was 0.8 too, but that range was 0.5 to 1.6, and it predicted the changes between one laboratory's films no better than assuming none. In–Zn and In–Ga–Zn oxides read 0.45 to 0.75, and no oxide of Hf or Zr could be checked. Other temperatures are nearly unchecked, and the cold values can be much lower still, as Si₃N₄'s was at 100 K.", "at_300_k_w_per_m_k": 0.932, "along_x_y_and_z_at_300_k_w_per_m_k": [0.911, 1.02, 0.869], "by_temperature_w_per_m_k": {"100 K": 0.428, "150 K": 0.616, "200 K": 0.752, "250 K": 0.854, "300 K": 0.932, "400 K": 1.04, "500 K": 1.11, "600 K": 1.16}}, "dielectric_response": {"method": "Perturbation theory in r²SCAN+rVV10 by our DFT code, on a shifted 2×2×2 mesh, with the ions' part from the harmonic modes at Γ. One soft mode can dominate that part in a cell.", "known_error": "These weren't themselves checked against measurements. In 356 oxide cells both constants were a median 2% above those of a method in VASP, whose static constant erred by about 25% against measured oxides. That one was 1.6 to 1.8 times too high for five of nine films with much La or Zr, and only 0.4 to 0.6 of the four highest measured constants, those of Nb₂O₅, SrTa₂O₆, LaLuO₃ and a bismuth borate.", "electronic_dielectric_constant": 2.45, "static_dielectric_constant": 4.33, "mean_born_charges_e": {"B": 1.97, "N": -1.95, "O": -1.67, "Si": 3.18}}, "notes_on_the_results": {"caution": ["In this cell, as last relaxed in r²SCAN+rVV10 by our DFT code, boron has only two neighbours within 2 Å at 1 of 7 sites. The learned potential's fast quench often leaves such atoms, which a real glass needn't have. In r²SCAN+rVV10, cells with them typically have a harmonic mode at 1,800 to 2,100 cm⁻¹, which cells without them lack."]}, "run_times": ["r²SCAN+rVV10 relaxation, perturbation theory with a field and Allen–Feldman sums in our DFT code (97 atoms): 387 s on 16 vCPUs (AMD EPYC)."]}